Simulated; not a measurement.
{"material": "bilayer NaInI₄O₁₂", "family": "bilayers of layered halides, oxides and other crystals", "design": {"layer": "NaInI4O12"}, "joint": "bilayer NaInI₄O₁₂", "method": "Two layers in vacuum, at 0 K, with their atoms and lattice relaxed in r²SCAN+rVV10 (PAW, 500 eV, and 700 eV for the lattice). They are also pressed up to 1.2 Å closer and relaxed again, and the lower minimum is kept. Stiffnesses are those between the layers' centres of mass, with each plane of atoms free to move as a whole, and that for shear is the mean of two directions. The parted layers keep the joint's lattice. Where a crystal has two unlike gaps that alternate, only one is calculated. Band gaps are found on a k-mesh, where any spin–orbit shift is r²SCAN's, and any shift to HSE06 is interpolated from a mesh that may be coarser. Energies and forces have no spin–orbit coupling or dipole correction. No other stacking, magnetic order or charge-density wave is sought.", "check_against_measurements": {"summary": "The gap was compared with those of 43 bulk crystals (Crystallography Open Database), 36 of them with halogens outermost. On the 40 that gave a value it was 0.02 Å too wide on average, and 0.11 Å off in a change between two of them, against 1.0 Å for predicting none. Only three had gaps under 2 Å, which came out about 0.16 Å too narrow, and without them the error is 0.09 Å against 0.46. All but one had at most 8 atoms in a layer's cell, as only half of the list does. The comparison leaves out hydroxides, which are unchecked, and five layers with pnictogens outermost that had been compared earlier, one of which was 1.1 Å wider than its bulk crystal. The stiffnesses were compared with 13 crystals' each, nearly all from a bulk crystal's elastic constants or vibrations, which needn't be a bilayer's. A change in the shear stiffness was off by a factor of 2.3, against 2.7 for predicting none, and one in the normal stiffness by a factor of 2.6, which is no better than predicting none. Without that same pnictogen the factors are 1.5 and 1.9. The work of separation is unchecked.", "properties": {"gap between the layers": {"bar": "met", "least_change_taken_as_resolved": "0.35 Å"}}, "failed": {"normal stiffness": "an error in a change of 0.96 in the logarithm, against a bar of 0.25 and 0.88 for predicting no change"}}, "start": "The layers began as they lie in a library's structure of the crystal, in space group 14, which a learned potential had relaxed. Their gap began at 0.57 Å. Once relaxed, they were pressed 0.6 Å closer and relaxed again, which led to the same energy, within 0.002 J/m².", "spins": "The calculation has no spin polarisation.", "k_mesh": [11, 8], "values": {"normal_stiffness_GPa_per_nm": 97.2, "breathing_mode_per_cm": 34.6, "breathing_mode_share_of_rigid_motion": 0.78, "shear_stiffness_GPa_per_nm": 64.3, "shear_modes_per_cm": [23.1, 32.1], "gap_between_outermost_nuclei_angstrom": 0.58, "nearest_atoms": "I–O", "nearest_distance_angstrom": 2.5, "work_of_separation_J_per_m2": 0.847, "rigid_pull_angstrom_and_J_per_m2": [[-0.36, 0.2452], [-0.18, 0.0503], [0.0, 0.0], [0.18, 0.0339], [0.36, 0.1123], [0.54, 0.2101], [0.72, 0.3116], [0.9, 0.4081], [1.08, 0.4952]], "one_layer_as_it_lies_in_the_joint": {"method": "HSE06 plus r²SCAN's spin–orbit shift", "band_gap_eV": 4.4}, "bilayer": {"method": "HSE06 plus r²SCAN's spin–orbit shift", "band_gap_eV": 4.53}}, "structure_before_relaxing": {"lattice_angstrom": [[5.0845, 0.0, 0.0], [0.0, 7.3155, 0.0], [0.0, 0.0, 29.16]], "symbols": ["Na", "O", "O", "O", "O", "O", "O", "In", "I", "I", "I", "I", "O", "O", "O", "O", "O", "O", "Na", "O", "O", "O", "O", "O", "O", "I", "In", "I", "I", "I", "O", "O", "O", "O", "O", "O"], "positions_angstrom": [[2.542, 3.658, 10.696], [3.418, 5.67, 9.564], [3.76, 1.609, 9.915], [0.782, 3.189, 9.279], [1.667, 1.646, 11.828], [1.324, 5.707, 11.477], [4.302, 4.127, 12.113], [2.542, 0.0, 10.696], [4.606, 5.384, 8.153], [5.045, 1.748, 8.562], [0.478, 1.931, 13.239], [0.039, 5.567, 12.829], [1.06, 0.339, 9.087], [4.025, 6.976, 12.305], [4.079, 6.791, 7.098], [3.694, 3.937, 7.485], [1.39, 3.379, 13.907], [1.006, 0.524, 14.293], [0.0, 2.118, 18.464], [4.209, 4.129, 17.332], [3.866, 0.069, 17.683], [3.325, 2.587, 19.881], [0.875, 0.106, 19.596], [1.218, 4.167, 19.245], [1.76, 1.648, 17.047], [3.02, 3.844, 15.921], [0.0, 5.775, 18.464], [2.582, 0.208, 16.331], [2.503, 4.027, 20.598], [2.064, 0.391, 21.007], [3.932, 2.397, 15.253], [3.548, 5.251, 14.867], [1.483, 6.114, 16.855], [3.602, 5.436, 20.073], [1.152, 1.838, 21.675], [1.537, 6.3, 22.062]], "layer": [0, 0, 0, 0, 0, 0, 0, 0, 0, 0, 0, 0, 0, 0, 0, 0, 0, 0, 1, 1, 1, 1, 1, 1, 1, 1, 1, 1, 1, 1, 1, 1, 1, 1, 1, 1]}, "structure": {"lattice_angstrom": [[4.8774, 0.0, 0.0], [0.0, 7.1509, 0.0], [0.0, 0.0, 29.16]], "symbols": ["Na", "O", "O", "O", "O", "O", "O", "In", "I", "I", "I", "I", "O", "O", "O", "O", "O", "O", "Na", "O", "O", "O", "O", "O", "O", "I", "In", "I", "I", "I", "O", "O", "O", "O", "O", "O"], "positions_angstrom": [[2.44, 3.566, 10.772], [3.388, 5.477, 9.766], [3.577, 1.615, 9.906], [0.889, 3.078, 9.224], [1.564, 1.604, 11.841], [1.276, 5.534, 11.516], [4.095, 3.997, 12.246], [2.448, -0.019, 10.743], [4.413, 5.285, 8.242], [4.83, 1.707, 8.573], [0.405, 1.887, 13.251], [0.076, 5.421, 12.912], [0.996, 0.303, 9.151], [3.862, 6.816, 12.387], [3.728, 6.67, 7.327], [3.568, 3.834, 7.584], [1.359, 3.294, 13.902], [0.983, 0.511, 14.29], [0.001, 2.08, 18.388], [4.003, 4.041, 17.319], [3.715, 0.111, 17.644], [3.327, 2.568, 19.936], [0.949, 0.168, 19.394], [1.138, 4.03, 19.254], [1.656, 1.648, 16.914], [2.843, 3.759, 15.909], [0.009, 5.665, 18.417], [2.515, 0.225, 16.248], [2.391, 3.938, 20.587], [1.974, 0.36, 20.918], [3.798, 2.352, 15.258], [3.421, 5.135, 14.87], [1.423, 5.98, 16.773], [3.435, 5.342, 20.009], [1.129, 1.811, 21.576], [1.29, 6.126, 21.833]], "layer": [0, 0, 0, 0, 0, 0, 0, 0, 0, 0, 0, 0, 0, 0, 0, 0, 0, 0, 1, 1, 1, 1, 1, 1, 1, 1, 1, 1, 1, 1, 1, 1, 1, 1, 1, 1]}, "run_times": ["r²SCAN+rVV10 relaxation of the lattice in the DFT code, 2 runs (36 atoms): 1,207 to 4,114 s each on 16 vCPUs (AMD EPYC, Intel Xeon).", "r²SCAN+rVV10 relaxation, 3 runs (18 to 36 atoms): 63 to 852 s each on 16 vCPUs (AMD EPYC, Intel Xeon).", "r²SCAN+rVV10 single points, 39 runs (36 atoms): 114 to 2,428 s each on 16 vCPUs (AMD EPYC, Intel Xeon).", "r²SCAN+rVV10 band edges, 4 runs (18 to 36 atoms): 15 to 94 s each on 16 vCPUs (AMD EPYC).", "r²SCAN spin–orbit band edges, 2 runs (18 to 36 atoms): 218 to 645 s each on 60 vCPUs (AMD EPYC, Intel Xeon).", "HSE06 band edges, 2 runs (18 to 36 atoms): 466 to 1,234 s each on 16 vCPUs (AMD EPYC, Intel Xeon)."]}